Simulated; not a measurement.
{"title": "On bare amorphous HfO₂, one Hf atom takes 3 acnac", "sort": "removal by an acid", "process": "A model of a step in thermal atomic layer etching. Materials and reagents are varied systematically, so this pair needn't be a known or workable etch.", "surface": "bare amorphous HfO₂. The reacting atom is one of the top Hf atoms, chosen for its low coordination. It starts with 5 O as neighbours.", "notation": "Each energy is that of its equation's right side less the left, so it's negative where energy is released. What isn't in square brackets is a gas. acnac is 4-iminopent-2-en-2-olate.", "series": [{"series": "On oxides, a metal atom takes 3 acnac", "what_changes": "the surface", "here": "bare amorphous HfO₂"}, {"series": "On bare amorphous HfO₂, one Hf atom takes 3 of an anionic ligand", "what_changes": "the ligand", "here": "acnac"}, {"series": "On bare amorphous HfO₂, one Hf atom takes one acnac after another", "what_changes": "their number", "here": 3}], "method": {"slab": "The slab was cut from a glass that the learned potential PET-MAD-S 1.6 quenched from the melt, and that r²SCAN+rVV10 relaxed to zero stress. Its lower part is held, and carries three split water molecules. That potential placed the water, and annealed the slab, and r²SCAN+rVV10 then chose among several forms. For this record DFT relaxed all but the 49 held atoms of the slab's 93 (Hf₂₈H₆O₅₉), in a periodic cell of 11.05 by 10.82 Å at 92° (1.19 nm²) that is 30 Å high.", "dft": "Plane-wave PAW DFT in our DFT code, with a cutoff of 570 eV (around which the plane waves fade out), the Γ point alone, Gaussian smearing of 0.02 eV and a dipole correction. Each gas is one molecule in a box, at the same cutoff. Structures were converged on r²SCAN+rVV10's own forces, to 0.03 eV/Å unless a doubt says otherwise, by our optimiser, in which a learned potential only chooses the next point. Each energy is then a single point with a search for lower electronic states, magnetic ones included. The values in HSE06-D3(BJ), rev-vdW-DF2, RPBE and ωB97M-V are such single points on r²SCAN+rVV10's structures, and not those methods' own minima or saddles. RPBE has no dispersion term, so can put a state that dispersion binds, as it does a large adsorbed molecule, far too high.", "search": "Each changed surface was searched with the potential PET-MAD-S 1.6, learned from r²SCAN without spin, with D3(BJ) added, in 528 to 624 relaxations from random starts, short hot dynamics, ligands placed anew, hops of anions and hops of protons. Only forms in which every ligand is whole and bonded to the reacting atom, and no other metal atom has moved by over 1.6 Å, were counted. Those counts include a deeper search, from new starts and with more moves of anions, for the surface with 2 acnac on its Hf atom and 2 H on its O atoms and the surface with 3 acnac on its Hf atom and 3 H on its O atoms. More starts were then made from these states' forms and their relatives' (with other ligands, or more or fewer, on this slab or a like one), and most were first relaxed and ranked with a second learned potential. Such a start led DFT to the given form of [the surface with 2 acnac on its Hf atom and 2 H on its O atoms] and [the surface with 3 acnac on its Hf atom and 3 H on its O atoms]. This record's counts and times leave out that ranking, and the starts that weren't kept. Molecules' shapes and spins were searched with the learned potential OrbMol-v2. DFT relaxed the lowest one or few of each, and its own lowest is given. A lower form may exist."}, "known_errors": ["This sort missed our check against whether acetylacetone etches oxide powders continuously, a little or not at all, which tests only an order. Over 9 cases, the energy of an atom's whole removal from one flat face in r²SCAN+rVV10 put 7 of 20 like pairs (35%) in the measured order, where the mark was 75% and chance gives 50%. So these energies alone don't tell which oxides an acid etches. No other acid was tested. Split afterwards, 4 of 6 pairs of one valence were right, but only 3 of the other 14. The likely reason is that these energies lack the entropy of the gas that is used up, and so favour a metal that takes more ligands.", "A search with twice the effort and another seed led DFT to a form of one of the changed surfaces over 0.1 eV lower in 11 of 46 repeated cases (by up to 1.33 eV). Those repeats were made without any deeper search. On halides, slabs with 1.5 to 2.1 times the atoms changed 12 cases' energies by 0.076 eV on average (2.1% of their mean size), and by at most 0.22. VASP, on the same structures and where it found the same total moments, changed 26 cases' energies by 0.035 eV on average (1.3% of their mean size), and by at most 0.18. A finer k-mesh changed 24 cases' energies by 0.007 eV on average (0.2% of their mean size), and by at most 0.08.", "With two or more ligands on the atom, one search alone can miss a far lower form. ", "Molecules and crystals passed our check of the changes between like cases, against measured or tabulated enthalpies, which include the vibrations that these energies lack. r²SCAN+rVV10's mean errors, with their shares of the enthalpies' mean size, were 0.17 eV (5%) for 19 sublimations of halides, 0.10 eV (9%) for 13 gaseous dimers and adducts, 0.31 eV (33%) for 9 gas reactions that each exchange two to four F for Cl (half of it from InF₃ alone) and 0.33 eV (35%) for 4 reactions that form gaseous acetylacetonates. In the first two groups its values mostly lie above the enthalpies. On r²SCAN+rVV10's structures the four shares were 4, 8, 50 and 52% in HSE06-D3(BJ); 11, 10, 39 and 46% in rev-vdW-DF2; 43, 42, 41 and 53% in RPBE; 4, 5, 35 and 24% in ωB97M-V.", "Energies are electronic ones, extrapolated to no smearing, with no zero-point, thermal or entropy terms and no spin–orbit coupling. They hold for this slab and coverage, and the slab's size wasn't varied for this case.", "These are differences between minima. No barrier was calculated, nor any decomposition of the ligands, and each gas is the one written molecule, though some would condense or form larger ones."], "doubts": ["This is one patch of 1.2 nm² of one glass, whose sites differ from each other and from other patches'.", "Some of these results are doubtful; see the notes after them."], "values": [{"quantity": "energy to take up the last ligand from its acid", "definition": "[the surface with 2 acnac on its Hf atom and 2 H on its O atoms] + Hacnac → [the surface with 3 acnac on its Hf atom and 3 H on its O atoms]", "eV": {"r²SCAN+rVV10": -1.09, "HSE06-D3(BJ)": -1.02, "rev-vdW-DF2": -1.0, "RPBE": -0.26, "ωB97M-V": -0.96}, "agreement": "The 4 methods with dispersion agree on the sign, and span 0.13 eV, or 12% of r²SCAN+rVV10's value. RPBE, without dispersion, has the same sign as r²SCAN+rVV10."}], "notes": ["In the search for the surface with 2 acnac on its Hf atom and 2 H on its O atoms, the learned potential met a form 0.57 eV below the given one, in which a ligand was no longer bonded to the reacting atom, and which DFT didn't calculate. That form was passed over, so the state may be metastable.", "With 3 acnac, the Hf atom has moved 2.9 Å from its site, and is already partly removed."], "states": {"about": "All of these are r²SCAN+rVV10's, unless a key names another method. An atom's number is its place in the cell, and a bonded neighbour is any atom within about 1.3 times the sum of the covalent radii. A slab's gap and edges are those of the whole thin slab at its k-points, surface states and underside included, so they aren't the material's own. The dipole is the whole cell's, and is positive where its positive end is on top. Numbers differ from state to state. Positions are those of the reacting atom, its ligands and their bonded neighbours, or of the atoms around a vacancy, with the vacuum along +z.", "each": [{"state": "the starting surface", "formula": "Hf₂₈H₆O₅₉", "bonded_neighbours_Å": {"Hf84": "O68 2.01, O83 2.01, O54 2.02, O81 2.06, O78 2.22"}, "bonds_that_tie_it_to_the_surface_Å": {"Hf84": [2.01, 2.01, 2.02, 2.06, 2.22]}, "bader_charges_e": {"Hf84": 2.67}, "gap_eV": {"r²SCAN+rVV10": 4.29, "HSE06-D3(BJ)": 5.35}, "band_edges_from_the_vacuum_eV": {"r²SCAN+rVV10": {"highest_filled": -7.09, "lowest_empty": -2.8}, "HSE06-D3(BJ)": {"highest_filled": -7.79, "lowest_empty": -2.43}}, "dipole_e_Å": -0.37, "positions_Å": "O54 0.50 6.81 13.90; O68 3.05 8.14 14.26; O78 0.85 4.96 15.83; O81 3.36 5.31 15.56; O83 0.99 8.44 15.93; Hf84 1.97 6.80 15.29"}, {"state": "the surface with 2 acnac on its Hf atom and 2 H on its O atoms", "formula": "Hf₂₈C₁₀H₂₄N₂O₆₁", "other_starts_relaxed_by_dft_lie_higher_by_eV": [0.54, 0.61, 0.61, 0.62, 0.67, 0.75, 0.89], "bonded_neighbours_Å": {"Hf84": "O68 2.08, O81 2.08, O83 2.11, O78 2.17, O54 2.33, N117 2.27, N102 2.37", "H94": "O72 0.98", "H95": "O82 0.96"}, "bonds_that_tie_it_to_the_surface_Å": {"Hf84": [2.08, 2.08, 2.11, 2.17, 2.33]}, "ligands'_bonds_to_metal_atoms_Å": ["acnac: O96–Hf79 2.15, N102–Hf84 2.37", "acnac: O111–Hf71 2.12, N117–Hf84 2.27"], "rise_from_its_starting_place_Å": 0.3, "bader_charges_e": {"Hf84": 2.73, "O96": -1.3, "N102": -1.28, "O111": -1.29, "N117": -1.33, "sum over the ligands": -1.38}, "gap_eV": {"r²SCAN+rVV10": 3.11, "HSE06-D3(BJ)": 3.94}, "dipole_e_Å": 0.52}, {"state": "the surface with 3 acnac on its Hf atom and 3 H on its O atoms", "formula": "Hf₂₈C₁₅H₃₃N₃O₆₂", "other_starts_relaxed_by_dft_lie_higher_by_eV": [0.26, 0.35, 0.43, 0.99, 1.06, 1.24, 1.25], "bonded_neighbours_Å": {"Hf84": "O81 2.05, O78 2.08, O97 2.11, O112 2.14, N103 2.18, N118 2.20, N133 2.63", "H94": "O83 0.96", "H95": "O68 0.96", "H96": "O82 0.96"}, "bonds_that_tie_it_to_the_surface_Å": {"Hf84": [2.05, 2.08]}, "ligands'_bonds_to_metal_atoms_Å": ["acnac: O97–Hf84 2.11, N103–Hf84 2.18", "acnac: O112–Hf84 2.14, N118–Hf84 2.20", "acnac: O127–Hf74 2.22, N133–Hf79 2.35, N133–Hf84 2.63"], "rise_from_its_starting_place_Å": 2.45, "bader_charges_e": {"Hf84": 2.69, "O97": -1.26, "N103": -1.32, "O112": -1.26, "N118": -1.32, "O127": -1.26, "N133": -1.4, "sum over the ligands": -1.99}, "gap_eV": {"r²SCAN+rVV10": 3.13, "HSE06-D3(BJ)": 3.91}, "band_edges_from_the_vacuum_eV": {"r²SCAN+rVV10": {"highest_filled": -5.16, "lowest_empty": -2.04}, "HSE06-D3(BJ)": {"highest_filled": -5.59, "lowest_empty": -1.68}}, "dipole_e_Å": 0.77, "positions_Å": "O68 3.17 8.23 14.29; Hf74 5.12 1.02 16.50; O78 0.68 4.69 16.10; Hf79 1.91 3.21 15.17; O81 3.22 4.81 16.24; O82 3.50 -0.45 16.63; O83 0.91 8.91 15.92; Hf84 1.88 5.16 17.74; H94 1.34 8.11 16.26; H95 3.21 7.47 14.87; H96 2.97 -0.58 17.42; O97 3.17 6.80 18.06; C98 4.39 6.85 18.47; C99 5.16 8.06 18.09; C100 4.96 5.86 19.27; C101 4.29 4.72 19.74; C102 5.06 3.74 20.58; N103 3.03 4.43 19.44; H104 4.74 8.96 18.55; H105 6.21 7.99 18.37; H106 5.08 8.22 17.01; H107 5.99 5.99 19.55; H108 5.87 4.23 21.13; H109 4.41 3.22 21.27; H110 5.49 3.00 19.89; H111 2.72 3.58 19.89; O112 0.27 4.30 18.86; C113 -0.98 4.61 18.94; C114 -1.93 3.52 19.36; C115 -1.48 5.87 18.68; C116 -0.68 7.00 18.43; C117 -1.31 8.36 18.52; N118 0.61 6.91 18.19; H119 -2.88 3.93 19.70; H120 -1.47 2.91 20.14; H121 -2.14 2.87 18.51; H122 -2.55 6.03 18.80; H123 -0.76 9.08 17.91; H124 -1.30 8.70 19.56; H125 -2.35 8.33 18.19; H126 1.06 7.82 18.17; O127 4.58 0.75 18.64; C128 3.61 0.61 19.44; C129 3.95 -0.06 20.75; C130 2.26 0.93 19.20; C131 1.67 1.67 18.14; C132 0.23 1.38 17.85; N133 2.27 2.58 17.40; H134 4.85 0.41 21.16; H135 4.20 -1.11 20.58; H136 3.14 0.00 21.48; H137 1.56 0.50 19.90; H138 -0.32 1.17 18.76; H139 0.18 0.49 17.21; H140 -0.24 2.21 17.32; H141 3.27 2.69 17.65"}, {"state": "Hacnac", "formula": "C₅H₉NO", "bonded_neighbours_Å": {"H1": "N8 1.02"}, "bader_charges_e": {"H1": 0.51, "O2": -1.21, "N8": -1.28}}]}, "notes_on_the_results": {"doubts": ["In the surface with 2 acnac on its Hf atom and 2 H on its O atoms the ligands come within 2.3 Å of their periodic images, so its energy is that of a crowded layer.", "In the surface with 3 acnac on its Hf atom and 3 H on its O atoms the ligands come within 2.3 Å of their periodic images, so its energy is that of a crowded layer."]}, "run_times": ["r²SCAN+rVV10 relaxation in our DFT code, with the learned potential PET-MAD choosing the steps, 17 runs (93 to 141 atoms): 36 to 367 s each on 16 vCPUs (AMD EPYC, AMD EPYC 9755, Intel Xeon, Intel Xeon 6975P-C, Intel Xeon Platinum 8488C).", "r²SCAN+rVV10 single point in our DFT code, with a search for lower electronic states, 17 runs (93 to 141 atoms): 109 to 815 s each on 16 vCPUs (AMD EPYC, AMD EPYC 9755, Intel Xeon, Intel Xeon 6975P-C).", "search for low forms with the learned potential PET-MAD and D3(BJ), 7 runs (96 to 141 atoms): 854 to 5,708 s each on 16 vCPUs (AMD EPYC, Intel Xeon).", "search for low forms with the learned potential PET-MAD and D3(BJ) (93 atoms): 1,671 s on 32 vCPUs (AMD EPYC).", "rev-vdW-DF2 single point in our DFT code, with a search for lower electronic states, 3 runs (93 to 141 atoms): 45 to 136 s each on 16 vCPUs (AMD EPYC, AMD EPYC 9755).", "RPBE single point in our DFT code, with a search for lower electronic states, 3 runs (93 to 141 atoms): 38 to 175 s each on 16 vCPUs (AMD EPYC, AMD EPYC 9755).", "HSE06-D3(BJ) single point in our DFT code, with a search for lower electronic states (93 atoms): 17 s on one H200.", "ωB97M-V single point in our DFT code, with a search for lower electronic states (93 atoms): 49 s on one H200.", "HSE06-D3(BJ) single point in our DFT code, with a search for lower electronic states, 2 runs (125 to 141 atoms): 22 to 23 s each on one H100.", "ωB97M-V single point in our DFT code, with a search for lower electronic states, 2 runs (125 to 141 atoms): 45 to 48 s each on one H100.", "search for a molecule's low forms with the learned potential OrbMol-v2 (16 atoms): 68 s on 8 vCPUs (Intel Xeon).", "r²SCAN+rVV10 relaxation of a molecule in our DFT code, with the learned potential OrbMol-v2 choosing the steps (16 atoms): 30 s on 16 vCPUs (AMD EPYC).", "r²SCAN+rVV10 single point of a molecule in our DFT code, with a search for lower electronic states (16 atoms): 53 s on 8 vCPUs (AMD EPYC).", "rev-vdW-DF2 single point of a molecule in our DFT code, with a search for lower electronic states (16 atoms): 33 s on 8 vCPUs (AMD EPYC).", "RPBE single point of a molecule in our DFT code, with a search for lower electronic states (16 atoms): 18 s on 8 vCPUs (AMD EPYC).", "HSE06-D3(BJ) single point of a molecule in our DFT code, with a search for lower electronic states (16 atoms): 19 s on one H200.", "ωB97M-V single point of a molecule in our DFT code, with a search for lower electronic states (16 atoms): 20 s on one H200."]}